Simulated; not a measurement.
{"formula": "TiCoSi", "space_group": "P-62m", "property": "orbital make-up of the electronic states", "method": {"name": "r²SCAN, with Löwdin's projections of the states", "program": "our DFT code", "known_error": "In our tests on 61 crystals, our DFT code and VASP agreed within 0.05 eV on a centre and 1 point on a share nine times in ten, but another choice of orbitals often changes a share by 10 to 60% of itself, and typically moves a centre by 0.1 eV, or by 0.3 for an early metal's d and 0.7 for a metal's p."}, "notes": ["Our DFT code projects the states on free atoms' orbitals, made orthogonal by Löwdin's method, and our own script averages over energy, so counts and shares are approximate.", "A shell's centre is the mean energy of the middle 80% of its filled states, over all its element's atoms, and its marks are the means around their 10% and 90% points. Its count includes its share of the bonds, so a formally empty shell has one too.", "Energies are from the Fermi level, and states are counted down to −12 eV, or −17 for Ti 3d and Si 3p. A shell may have gaps between its marks, so its centre is a mean and needn't be a level. Weight in a distant band can pull a mark far out, and the centre too.", "Densities of states are of both spins, and are converged to about 5%, except beside narrow peaks and in dips. Those at the Fermi level are averaged over about 0.1 eV, so beside a steep edge they take in its tail.", "The rest of the states lies in shells that aren't named, such as most elements' outer s, or in no orbital, as between the atoms. Most metals' empty p shells aren't projected on, so their neighbours' counts and shares take in part of that weight.", "The remaining notes are on the crystal's structure and ground state.", "A crystal with this formula and space group has been made, but this one began from another, predicted structure, and needn't have the same arrangement of atoms.", "r²SCAN puts the magnetic metals Cr, Fe and Co too low in energy beside many of their compounds, so one that has been made can seem unstable, most of all where that element is among its competing phases.", "r²SCAN can give a metal moments that are too large, or that the real one lacks, and can choose the wrong order."], "caution": "The crystal's structure or ground state is in some doubt; see the notes after the results.", "values": {"filled_shells": {"Ti 3d": {"electrons_per_atom": 3.0, "centre_eV": -2.58, "lower_mark_eV": -5.8, "upper_mark_eV": -0.7}, "Co 3d": {"electrons_per_atom": 7.9, "centre_eV": -2.57, "lower_mark_eV": -4.3, "upper_mark_eV": -1.2}, "Si 3p": {"electrons_per_atom": 3.1, "centre_eV": -4.18, "lower_mark_eV": -7.2, "upper_mark_eV": -1.3}}, "states_at_the_fermi_level_per_eV_per_atom": 0.28, "mean_states_per_eV_per_atom_in_ranges_from_the_fermi_level": {"−1.5 to 0 eV": 0.56, "−0.3 to 0 eV": 0.24, "0 to 0.3 eV": 0.27, "0 to 1.5 eV": 0.92}, "shares_at_the_fermi_level_percent": {"Ti 3d": 54, "Co 3d": 25, "Si 3p": 14, "the rest": 7}, "states_at_the_fermi_level_per_eV_per_atom_of_its_element": {"Ti 3d": 0.46, "Co 3d": 0.21, "Si 3p": 0.11}}, "structure": {"cell": {"a": 6.478, "c": 3.174}, "sites": [["Ti", "3f", 0.3894, 0, 0], ["Co", "1a", 0, 0, 0], ["Co", "2d", "1/3", "2/3", 0.5], ["Si", "3g", 0.7342, 0, 0.5]], "relaxed_in": "r²SCAN", "starting_structure": "a calculated one from the Open Quantum Materials Database"}, "ground_state": {"method": "r²SCAN", "program": "our DFT code", "energy_above_hull_meV_per_atom": 115, "magnetic_order": "antiferromagnetic"}, "notes_on_the_results": {"notes": ["Within 1.5 eV of the Fermi level the density of states, per eV and atom and averaged over about 0.1 eV, is highest (1.41) at +0.75 eV. Within 1.5 eV of the Fermi level it is lowest (0.20) at −0.35 eV.", "The remaining notes are on the crystal's structure and ground state.", "The crystal lies 115 meV per atom above another structure of this formula, one from the Materials Project in space group Pnma."]}, "run_times": {"this_property": ["Our DFT code, r²SCAN single point with density of states (9 atoms, 539 k-points, 3,024-point k-mesh for the density of states, spin-polarised): 42 s on 16 vCPUs (AMD EPYC)."]}}